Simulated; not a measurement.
{"material": "amorphous Ti₀.₉Al₀.₁O₁.₉₅ on GaN", "family": "amorphous insulators on GaN and silicon carbide", "design": {"channel": "GaN", "host": "Ti", "guest": "Al", "share": 0.1, "nitrogen": 0}, "what": "one periodic stack of amorphous Ti₀.₉Al₀.₁O₁.₉₅ and GaN(0001), with two interfaces", "formula": "Al4Ga120Ti34H18N120O83", "method": "Quenched from the melt with the learned potential PET-MAD, and partly relaxed in r²SCAN with the channel's inner planes held. The barriers use this stack's line-up, HSE06 edges for the channel, and dielectric-dependent PBE0 edges for the vibrating glass. The channel is two mirrored halves, whose backs are capped with hydrogen and face each other across a gap.", "check_against_measurements": {"summary": "Barriers for holes were compared with 18 photoemission values from three groups, mostly of simple oxides on GaN. A change of insulator within one group's values was 0.63 eV off, against 1.03 eV for predicting no change, but among the metal oxides alone it was hardly better than predicting no change. Barriers for electrons failed the same check (1.6 eV off, no better than no change), and oxynitrides, the interface's own dipole and the other properties are unchecked.", "properties": {"barrier for holes": {"bar": "missed, with an error in a change of 0.63 eV, where 0.5 was allowed and predicting no change gives 1.03", "least_change_taken_as_resolved": "0.65 eV"}}, "failed": {"barrier for electrons": "an error in a change of 1.63 eV, against a bar of 0.50 and 1.60 for predicting no change"}}, "known_limit": "Against 12 measured cases on GaN and SiC, ten of this method's conduction edges were within about 0.8 eV, as often high as low. MgO's was about 3 eV too low, and that of an oxide of Al and Ti 1.5 eV too high. So a change in the barrier for electrons between insulators was no better than predicting none.", "caveats": ["By our own rule, a cell is partly crystallised if its cations' strongest Bragg peak is over half a perfect crystal's. Glassy ones have 0.15 to 0.4 of it, and some lie between.", "The hybrid's gaps of these glasses can miss those of real films by about 2 eV either way. Silica's is 9.9 eV against a measured 8.9 (Afanas'ev and Stesmans, 2000), and MgO's barriers on GaN are 2.3 eV for holes and 0.1 for electrons, against a measured 1.2 and 2.8 (Supardan and colleagues, 2019)."], "why_null": "On GaN, this method put the conduction edge about 3 eV too low for MgO, and 1.5 eV too high for an oxide of Al and Ti, so it gives no barrier for electrons for insulators like those.", "against_photoemission": "This very pair wasn't compared. In the check's TiO₂ on GaN, the insulator's conduction edge over the channel's valence edge is 0.53 eV above one group's measured value, and the barrier for holes is 0.34 eV above one group's measured value. This design may miss by another amount.", "quench_ps": 13.8, "partly_crystallised": false, "strongest_bragg_peak_of_the_cations": 0.269, "barriers_ev": {"electrons": null, "holes": 0.933}, "r2scan_gap_at_one_k_point_ev": 2.172, "largest_force_left_ev_angstrom": 0.07, "structure_from_learned_potential": {"lattice_angstrom": [[9.567, 5.524, 0.0], [-9.567, 5.524, 0.0], [0.0, 0.0, 45.991]], "sites_fractional": [["Ga", 0.005, 0.5037, 0.6089], ["Ga", 0.1672, 0.836, 0.6093], ["Ga", 0.0032, 0.0024, 0.6121], ["Ga", 0.1657, 0.3308, 0.61], ["Ga", 0.335, 0.6732, 0.61], ["Ga", 0.3354, 0.1712, 0.6085], ["Ga", 0.5004, 0.5061, 0.6085], ["Ga", 0.665, 0.8363, 0.6106], ["Ga", 0.4995, 0.0012, 0.6089], ["Ga", 0.6643, 0.337, 0.6097], ["Ga", 0.8321, 0.6663, 0.6137], ["Ga", 0.8343, 0.1706, 0.6086], ["N", 0.1682, 0.6713, 0.5954], ["N", 0.3336, 0.0039, 0.5954], ["N", 0.1675, 0.1668, 0.5957], ["N", 0.33, 0.5016, 0.5965], ["N", 0.4991, 0.837, 0.5948], ["N", 0.4998, 0.3381, 0.5952], ["N", 0.6702, 0.6705, 0.5965], ["N", 0.8368, 0.0034, 0.5974], ["N", 0.6669, 0.1695, 0.5956], ["N", 0.8351, 0.5022, 0.5973], ["N", 0.9973, 0.8328, 0.5977], ["N", 0.0019, 0.3347, 0.5952], ["Ga", 0.1674, 0.6675, 0.5534], ["Ga", 0.3335, 0.0004, 0.5533], ["Ga", 0.1663, 0.1663, 0.5536], ["Ga", 0.3324, 0.5001, 0.5539], ["Ga", 0.4999, 0.8337, 0.5533], ["Ga", 0.5, 0.3338, 0.5532], ["Ga", 0.6681, 0.6676, 0.5541], ["Ga", 0.834, 0.0001, 0.5543], ["Ga", 0.6666, 0.167, 0.5534], ["Ga", 0.8336, 0.5009, 0.5543], ["Ga", 0.9989, 0.8329, 0.5546], ["Ga", 0.0004, 0.3335, 0.5533], ["N", 0.0, 0.5, 0.5397], ["N", 0.1667, 0.8333, 0.5397], ["N", 0.0, 0.0, 0.5397], ["N", 0.1667, 0.3333, 0.5397], ["N", 0.3333, 0.6667, 0.5397], ["N", 0.3333, 0.1667, 0.5397], ["N", 0.5, 0.5, 0.5397], ["N", 0.6667, 0.8333, 0.5397], ["N", 0.5, 0.0, 0.5397], ["N", 0.6667, 0.3333, 0.5397], ["N", 0.8333, 0.6667, 0.5397], ["N", 0.8333, 0.1667, 0.5397], ["Ga", 0.0, 0.5, 0.4971], ["Ga", 0.1667, 0.8333, 0.4971], ["Ga", 0.0, 0.0, 0.4971], ["Ga", 0.1667, 0.3333, 0.4971], ["Ga", 0.3333, 0.6667, 0.4971], ["Ga", 0.3333, 0.1667, 0.4971], ["Ga", 0.5, 0.5, 0.4971], ["Ga", 0.6667, 0.8333, 0.4971], ["Ga", 0.5, 0.0, 0.4971], ["Ga", 0.6667, 0.3333, 0.4971], ["Ga", 0.8333, 0.6667, 0.4971], ["Ga", 0.8333, 0.1667, 0.4971], ["N", 0.1667, 0.6667, 0.4832], ["N", 0.3333, 1.0, 0.4832], ["N", 0.1667, 0.1667, 0.4832], ["N", 0.3333, 0.5, 0.4832], ["N", 0.5, 0.8333, 0.4832], ["N", 0.5, 0.3333, 0.4832], ["N", 0.6667, 0.6667, 0.4832], ["N", 0.8333, 1.0, 0.4832], ["N", 0.6667, 0.1667, 0.4832], ["N", 0.8333, 0.5, 0.4832], ["N", 0.0, 0.8333, 0.4832], ["N", 1.0, 0.3333, 0.4832], ["Ga", 0.1667, 0.6667, 0.4407], ["Ga", 0.3333, 1.0, 0.4407], ["Ga", 0.1667, 0.1667, 0.4407], ["Ga", 0.3333, 0.5, 0.4407], ["Ga", 0.5, 0.8333, 0.4407], ["Ga", 0.5, 0.3333, 0.4407], ["Ga", 0.6667, 0.6667, 0.4407], ["Ga", 0.8333, 1.0, 0.4407], ["Ga", 0.6667, 0.1667, 0.4407], ["Ga", 0.8333, 0.5, 0.4407], ["Ga", 0.0, 0.8333, 0.4407], ["Ga", 1.0, 0.3333, 0.4407], ["N", 0.0, 0.5, 0.4267], ["N", 0.1667, 0.8333, 0.4267], ["N", 0.0, 0.0, 0.4267], ["N", 0.1667, 0.3333, 0.4267], ["N", 0.3333, 0.6667, 0.4267], ["N", 0.3333, 0.1667, 0.4267], ["N", 0.5, 0.5, 0.4267], ["N", 0.6667, 0.8333, 0.4267], ["N", 0.5, 0.0, 0.4267], ["N", 0.6667, 0.3333, 0.4267], ["N", 0.8333, 0.6667, 0.4267], ["N", 0.8333, 0.1667, 0.4267], ["Ga", 0.0, 0.5, 0.3842], ["Ga", 0.1667, 0.8333, 0.3842], ["Ga", 0.0, 0.0, 0.3842], ["Ga", 0.1667, 0.3333, 0.3842], ["Ga", 0.3333, 0.6667, 0.3842], ["Ga", 0.3333, 0.1667, 0.3842], ["Ga", 0.5, 0.5, 0.3842], ["Ga", 0.6667, 0.8333, 0.3842], ["Ga", 0.5, 0.0, 0.3842], ["Ga", 0.6667, 0.3333, 0.3842], ["Ga", 0.8333, 0.6667, 0.3842], ["Ga", 0.8333, 0.1667, 0.3842], ["N", 0.1667, 0.6667, 0.3703], ["N", 0.3333, 1.0, 0.3703], ["N", 0.1667, 0.1667, 0.3703], ["N", 0.3333, 0.5, 0.3703], ["N", 0.5, 0.8333, 0.3703], ["N", 0.5, 0.3333, 0.3703], ["N", 0.6667, 0.6667, 0.3703], ["N", 0.8333, 1.0, 0.3703], ["N", 0.6667, 0.1667, 0.3703], ["N", 0.8333, 0.5, 0.3703], ["N", 0.0, 0.8333, 0.3703], ["N", 1.0, 0.3333, 0.3703], ["H", 0.3333, 1.0, 0.3481], ["H", 0.1667, 0.1667, 0.3481], ["H", 0.3333, 0.5, 0.3481], ["H", 0.5, 0.8333, 0.3481], ["H", 0.6667, 0.6667, 0.3481], ["H", 0.6667, 0.1667, 0.3481], ["H", 0.8333, 0.5, 0.3481], ["H", 0.0, 0.8333, 0.3481], ["H", 1.0, 0.3333, 0.3481], ["Ga", 0.9956, 0.4989, 0.9985], ["Ga", 0.1647, 0.8289, 0.0002], ["Ga", 0.0, 0.0005, 0.0018], ["Ga", 0.1655, 0.3353, 0.0021], ["Ga", 0.3372, 0.666, 0.9999], ["Ga", 0.3286, 0.1649, 0.001], ["Ga", 0.498, 0.4972, 0.9991], ["Ga", 0.6695, 0.8325, 0.0018], ["Ga", 0.5013, 0.9968, 0.0012], ["Ga", 0.6618, 0.3303, 0.0002], ["Ga", 0.8343, 0.6678, 0.9983], ["Ga", 0.8321, 0.1682, 0.0012], ["N", 0.1671, 0.6612, 0.0134], ["N", 0.3324, 0.9979, 0.0129], ["N", 0.1648, 0.1674, 0.0152], ["N", 0.3345, 0.4997, 0.0143], ["N", 0.5012, 0.8302, 0.0153], ["N", 0.4963, 0.3309, 0.0143], ["N", 0.6664, 0.6627, 0.0133], ["N", 0.8333, 0.0023, 0.0146], ["N", 0.6643, 0.1658, 0.0145], ["N", 0.8298, 0.4991, 0.0133], ["N", 0.9995, 0.8331, 0.0142], ["N", 0.9987, 0.3359, 0.0141], ["Ga", 0.1667, 0.6652, 0.056], ["Ga", 0.3331, 0.9996, 0.0562], ["Ga", 0.1667, 0.1669, 0.0571], ["Ga", 0.3343, 0.5005, 0.0565], ["Ga", 0.4999, 0.8325, 0.057], ["Ga", 0.4998, 0.3334, 0.0564], ["Ga", 0.6668, 0.6654, 0.056], ["Ga", 0.8334, 0.0006, 0.0569], ["Ga", 0.6664, 0.1668, 0.0567], ["Ga", 0.8332, 0.5002, 0.0559], ["Ga", 0.9997, 0.8328, 0.0564], ["Ga", 0.9999, 0.3344, 0.0565], ["N", 0.0, 0.5, 0.0704], ["N", 0.1667, 0.8333, 0.0704], ["N", 0.0, 0.0, 0.0704], ["N", 0.1667, 0.3333, 0.0704], ["N", 0.3333, 0.6667, 0.0704], ["N", 0.3333, 0.1667, 0.0704], ["N", 0.5, 0.5, 0.0704], ["N", 0.6667, 0.8333, 0.0704], ["N", 0.5, 0.0, 0.0704], ["N", 0.6667, 0.3333, 0.0704], ["N", 0.8333, 0.6667, 0.0704], ["N", 0.8333, 0.1667, 0.0704], ["Ga", 0.0, 0.5, 0.1129], ["Ga", 0.1667, 0.8333, 0.1129], ["Ga", 0.0, 0.0, 0.1129], ["Ga", 0.1667, 0.3333, 0.1129], ["Ga", 0.3333, 0.6667, 0.1129], ["Ga", 0.3333, 0.1667, 0.1129], ["Ga", 0.5, 0.5, 0.1129], ["Ga", 0.6667, 0.8333, 0.1129], ["Ga", 0.5, 0.0, 0.1129], ["Ga", 0.6667, 0.3333, 0.1129], ["Ga", 0.8333, 0.6667, 0.1129], ["Ga", 0.8333, 0.1667, 0.1129], ["N", 0.1667, 0.6667, 0.1269], ["N", 0.3333, 1.0, 0.1269], ["N", 0.1667, 0.1667, 0.1269], ["N", 0.3333, 0.5, 0.1269], ["N", 0.5, 0.8333, 0.1269], ["N", 0.5, 0.3333, 0.1269], ["N", 0.6667, 0.6667, 0.1269], ["N", 0.8333, 1.0, 0.1269], ["N", 0.6667, 0.1667, 0.1269], ["N", 0.8333, 0.5, 0.1269], ["N", 0.0, 0.8333, 0.1269], ["N", 1.0, 0.3333, 0.1269], ["Ga", 0.1667, 0.6667, 0.1694], ["Ga", 0.3333, 1.0, 0.1694], ["Ga", 0.1667, 0.1667, 0.1694], ["Ga", 0.3333, 0.5, 0.1694], ["Ga", 0.5, 0.8333, 0.1694], ["Ga", 0.5, 0.3333, 0.1694], ["Ga", 0.6667, 0.6667, 0.1694], ["Ga", 0.8333, 1.0, 0.1694], ["Ga", 0.6667, 0.1667, 0.1694], ["Ga", 0.8333, 0.5, 0.1694], ["Ga", 0.0, 0.8333, 0.1694], ["Ga", 1.0, 0.3333, 0.1694], ["N", 0.0, 0.5, 0.1833], ["N", 0.1667, 0.8333, 0.1833], ["N", 0.0, 0.0, 0.1833], ["N", 0.1667, 0.3333, 0.1833], ["N", 0.3333, 0.6667, 0.1833], ["N", 0.3333, 0.1667, 0.1833], ["N", 0.5, 0.5, 0.1833], ["N", 0.6667, 0.8333, 0.1833], ["N", 0.5, 0.0, 0.1833], ["N", 0.6667, 0.3333, 0.1833], ["N", 0.8333, 0.6667, 0.1833], ["N", 0.8333, 0.1667, 0.1833], ["Ga", 0.0, 0.5, 0.2259], ["Ga", 0.1667, 0.8333, 0.2259], ["Ga", 0.0, 0.0, 0.2259], ["Ga", 0.1667, 0.3333, 0.2259], ["Ga", 0.3333, 0.6667, 0.2259], ["Ga", 0.3333, 0.1667, 0.2259], ["Ga", 0.5, 0.5, 0.2259], ["Ga", 0.6667, 0.8333, 0.2259], ["Ga", 0.5, 0.0, 0.2259], ["Ga", 0.6667, 0.3333, 0.2259], ["Ga", 0.8333, 0.6667, 0.2259], ["Ga", 0.8333, 0.1667, 0.2259], ["N", 0.1667, 0.6667, 0.2398], ["N", 0.3333, 1.0, 0.2398], ["N", 0.1667, 0.1667, 0.2398], ["N", 0.3333, 0.5, 0.2398], ["N", 0.5, 0.8333, 0.2398], ["N", 0.5, 0.3333, 0.2398], ["N", 0.6667, 0.6667, 0.2398], ["N", 0.8333, 1.0, 0.2398], ["N", 0.6667, 0.1667, 0.2398], ["N", 0.8333, 0.5, 0.2398], ["N", 0.0, 0.8333, 0.2398], ["N", 1.0, 0.3333, 0.2398], ["H", 0.3333, 1.0, 0.262], ["H", 0.1667, 0.1667, 0.262], ["H", 0.3333, 0.5, 0.262], ["H", 0.5, 0.8333, 0.262], ["H", 0.6667, 0.6667, 0.262], ["H", 0.6667, 0.1667, 0.262], ["H", 0.8333, 0.5, 0.262], ["H", 0.0, 0.8333, 0.262], ["H", 1.0, 0.3333, 0.262], ["O", 0.6144, 0.4365, 0.696], ["Ti", 0.19, 0.5896, 0.6784], ["O", 0.3695, 0.5667, 0.8498], ["O", 0.7254, 0.9791, 0.9197], ["O", 0.517, 0.1125, 0.7476], ["O", 0.3158, 0.1461, 0.7556], ["O", 0.9717, 0.334, 0.9107], ["O", 0.0075, 0.1392, 0.7036], ["O", 0.1226, 0.8058, 0.8051], ["O", 0.6884, 0.1668, 0.6985], ["O", 0.1523, 0.312, 0.8033], ["O", 0.5267, 0.0667, 0.867], ["O", 0.7461, 0.3648, 0.8649], ["Ti", 0.3461, 0.9575, 0.8913], ["O", 0.9306, 0.8924, 0.8463], ["Ti", 0.1713, 0.2043, 0.9415], ["O", 0.4996, 0.1404, 0.8071], ["O", 0.5027, 0.0391, 0.6488], ["Ti", 0.8492, 0.548, 0.8608], ["O", 0.1589, 0.6976, 0.7029], ["O", 0.8504, 0.8265, 0.9063], ["Ti", 0.4898, 0.3196, 0.9397], ["O", 0.6983, 0.8377, 0.9617], ["O", 0.5199, 0.9603, 0.9629], ["Ti", 0.0951, 0.8952, 0.8354], ["Ti", 0.5776, 0.2581, 0.883], ["Ti", 0.6507, 0.7949, 0.7266], ["O", 0.2534, 0.5807, 0.9041], ["O", 0.8461, 0.8785, 0.7307], ["O", 0.3867, 0.6679, 0.9604], ["O", 0.1628, 0.5363, 0.802], ["Ti", 0.8356, 0.3147, 0.9355], ["Ti", 0.9906, 0.2176, 0.8858], ["O", 0.3269, 0.8512, 0.7501], ["Al", 0.9668, 0.8693, 0.7546], ["O", 0.956, 0.4954, 0.9578], ["O", 0.394, 0.2911, 0.7994], ["Ti", 0.3506, 0.4927, 0.7258], ["O", 0.36, 0.5964, 0.6943], ["Ti", 0.7557, 0.6122, 0.6896], ["O", 0.5484, 0.8529, 0.7038], ["Ti", 0.1958, 0.447, 0.836], ["O", 0.7154, 0.9978, 0.7421], ["Ti", 0.5434, 0.8461, 0.9408], ["O", 0.8361, 0.2014, 0.9618], ["O", 0.112, 0.8585, 0.7425], ["Ti", 0.4297, 0.7065, 0.8769], ["Ti", 0.7783, 0.8006, 0.8689], ["O", 0.1423, 0.782, 0.962], ["Ti", 0.1225, 0.4068, 0.7699], ["O", 0.5062, 0.6589, 0.9127], ["Ti", 0.3745, 0.1562, 0.8298], ["O", 0.2194, 0.0449, 0.6974], ["O", 0.3132, 0.7732, 0.8649], ["Ti", 0.9976, 0.6723, 0.9396], ["O", 0.9512, 0.5759, 0.9011], ["O", 0.4033, 0.9833, 0.7012], ["O", 0.5941, 0.3955, 0.9087], ["O", 0.6225, 0.8322, 0.8668], ["Al", 0.507, 0.7329, 0.6719], ["O", 0.4825, 0.472, 0.9588], ["O", 0.8258, 0.11, 0.8676], ["O", 0.1795, 0.0711, 0.814], ["Ti", 0.9175, 0.0928, 0.7388], ["Ti", 0.3588, 0.5262, 0.9314], ["O", 0.0442, 0.7147, 0.8544], ["Ti", 0.2122, 0.2004, 0.7835], ["O", 0.0096, 0.5801, 0.7679], ["O", 0.1695, 0.3434, 0.9616], ["O", 0.6377, 0.8406, 0.6482], ["O", 0.6668, 0.4019, 0.7685], ["O", 0.3099, 0.3392, 0.9184], ["Ti", 0.0581, 0.6223, 0.816], ["O", 0.6325, 0.3138, 0.9602], ["O", 0.2019, 0.855, 0.6489], ["Ti", 0.3231, 0.0038, 0.6677], ["O", 0.2396, 0.3442, 0.7533], ["Ti", 0.5089, 0.2364, 0.7743], ["O", 0.491, 0.5004, 0.6486], ["O", 0.8495, 0.6172, 0.7234], ["O", 0.2285, 0.5593, 0.7446], ["O", 0.0477, 0.4957, 0.6475], ["Ti", 0.1394, 0.1452, 0.6778], ["Al", 0.6646, 0.1849, 0.6617], ["O", 0.8574, 0.7253, 0.7766], ["O", 0.0835, 0.4196, 0.6951], ["O", 0.3082, 0.1761, 0.9608], ["O", 0.6518, 0.7031, 0.6928], ["Ti", 0.5809, 0.0289, 0.7214], ["O", 0.1328, 0.2991, 0.8611], ["Ti", 0.8553, 0.9388, 0.9346], ["O", 0.3379, 0.1775, 0.6506], ["Ti", 0.1676, 0.6995, 0.7423], ["O", 0.8308, 0.2124, 0.6488], ["O", 0.7365, 0.6236, 0.863], ["O", 0.0292, 0.051, 0.7646], ["Ti", 0.142, 0.6472, 0.885], ["O", 0.038, 0.0159, 0.6518], ["O", 0.3333, 0.3406, 0.6969], ["O", 0.959, 0.26, 0.7565], ["Ti", 0.47, 0.3605, 0.6709], ["O", 0.0079, 0.0237, 0.9619], ["O", 0.2594, 0.9932, 0.8574], ["Ti", 0.2964, 0.9983, 0.7333], ["O", 0.8734, 0.5317, 0.8198], ["O", 0.8637, 0.6877, 0.9583], ["Al", 0.0003, 0.3272, 0.6636], ["O", 0.4739, 0.8844, 0.9063], ["O", 0.691, 0.1947, 0.9093], ["Ti", 0.8332, 0.5657, 0.7619], ["O", 0.5155, 0.6221, 0.7423], ["O", 0.0835, 0.5152, 0.8521], ["O", 0.1825, 0.81, 0.9073], ["O", 0.4597, 0.2782, 0.8577], ["O", 0.4112, 0.1218, 0.9105], ["O", 0.3459, 0.6894, 0.6498], ["O", 0.6336, 0.3176, 0.6494], ["Ti", 0.6565, 0.036, 0.886], ["O", 0.1255, 0.2858, 0.6496], ["O", 0.0207, 0.1108, 0.9131], ["O", 0.8289, 0.6479, 0.6537]]}, "structure_after_r2scan": {"lattice_angstrom": [[9.567, 5.524, 0.0], [-9.567, 5.524, 0.0], [0.0, 0.0, 45.991]], "sites_fractional": [["Ga", 0.0057, 0.5034, 0.609], ["Ga", 0.1676, 0.8357, 0.6093], ["Ga", 0.0033, 0.0017, 0.6118], ["Ga", 0.1656, 0.3302, 0.6099], ["Ga", 0.335, 0.6727, 0.61], ["Ga", 0.3357, 0.1709, 0.6085], ["Ga", 0.5006, 0.5056, 0.6085], ["Ga", 0.6652, 0.836, 0.6105], ["Ga", 0.4996, 0.001, 0.6089], ["Ga", 0.6648, 0.3368, 0.6098], ["Ga", 0.8326, 0.6659, 0.6132], ["Ga", 0.8346, 0.1704, 0.6085], ["N", 0.1686, 0.6712, 0.5954], ["N", 0.3341, 0.0039, 0.5954], ["N", 0.1679, 0.1664, 0.5957], ["N", 0.3303, 0.5013, 0.5966], ["N", 0.4993, 0.8368, 0.5948], ["N", 0.5002, 0.3378, 0.5953], ["N", 0.6703, 0.67, 0.5966], ["N", 0.8372, 0.0032, 0.5973], ["N", 0.6672, 0.1693, 0.5957], ["N", 0.8356, 0.5017, 0.5973], ["N", 0.9979, 0.8326, 0.5975], ["N", 0.0021, 0.3344, 0.5951], ["Ga", 0.1674, 0.6675, 0.5534], ["Ga", 0.3335, 0.0004, 0.5533], ["Ga", 0.1664, 0.1664, 0.5536], ["Ga", 0.3325, 0.5001, 0.5539], ["Ga", 0.4999, 0.8337, 0.5533], ["Ga", 0.5001, 0.3338, 0.5532], ["Ga", 0.6681, 0.6676, 0.5541], ["Ga", 0.8341, 0.0002, 0.5543], ["Ga", 0.6666, 0.167, 0.5535], ["Ga", 0.8337, 0.5008, 0.5543], ["Ga", 0.999, 0.8329, 0.5545], ["Ga", 0.0005, 0.3335, 0.5532], ["N", 0.0, 0.5, 0.5397], ["N", 0.1667, 0.8333, 0.5397], ["N", 0.0, 0.0, 0.5397], ["N", 0.1667, 0.3333, 0.5397], ["N", 0.3333, 0.6667, 0.5397], ["N", 0.3333, 0.1667, 0.5397], ["N", 0.5, 0.5, 0.5397], ["N", 0.6667, 0.8333, 0.5397], ["N", 0.5, 0.0, 0.5397], ["N", 0.6667, 0.3333, 0.5397], ["N", 0.8333, 0.6667, 0.5397], ["N", 0.8333, 0.1667, 0.5397], ["Ga", 0.0, 0.5, 0.4971], ["Ga", 0.1667, 0.8333, 0.4971], ["Ga", 0.0, 0.0, 0.4971], ["Ga", 0.1667, 0.3333, 0.4971], ["Ga", 0.3333, 0.6667, 0.4971], ["Ga", 0.3333, 0.1667, 0.4971], ["Ga", 0.5, 0.5, 0.4971], ["Ga", 0.6667, 0.8333, 0.4971], ["Ga", 0.5, 0.0, 0.4971], ["Ga", 0.6667, 0.3333, 0.4971], ["Ga", 0.8333, 0.6667, 0.4971], ["Ga", 0.8333, 0.1667, 0.4971], ["N", 0.1667, 0.6667, 0.4832], ["N", 0.3333, 1.0, 0.4832], ["N", 0.1667, 0.1667, 0.4832], ["N", 0.3333, 0.5, 0.4832], ["N", 0.5, 0.8333, 0.4832], ["N", 0.5, 0.3333, 0.4832], ["N", 0.6667, 0.6667, 0.4832], ["N", 0.8333, 1.0, 0.4832], ["N", 0.6667, 0.1667, 0.4832], ["N", 0.8333, 0.5, 0.4832], ["N", 0.0, 0.8333, 0.4832], ["N", 1.0, 0.3333, 0.4832], ["Ga", 0.1667, 0.6667, 0.4407], ["Ga", 0.3333, 1.0, 0.4407], ["Ga", 0.1667, 0.1667, 0.4407], ["Ga", 0.3333, 0.5, 0.4407], ["Ga", 0.5, 0.8333, 0.4407], ["Ga", 0.5, 0.3333, 0.4407], ["Ga", 0.6667, 0.6667, 0.4407], ["Ga", 0.8333, 1.0, 0.4407], ["Ga", 0.6667, 0.1667, 0.4407], ["Ga", 0.8333, 0.5, 0.4407], ["Ga", 0.0, 0.8333, 0.4407], ["Ga", 1.0, 0.3333, 0.4407], ["N", 0.0, 0.5, 0.4267], ["N", 0.1667, 0.8333, 0.4267], ["N", 0.0, 0.0, 0.4267], ["N", 0.1667, 0.3333, 0.4267], ["N", 0.3333, 0.6667, 0.4267], ["N", 0.3333, 0.1667, 0.4267], ["N", 0.5, 0.5, 0.4267], ["N", 0.6667, 0.8333, 0.4267], ["N", 0.5, 0.0, 0.4267], ["N", 0.6667, 0.3333, 0.4267], ["N", 0.8333, 0.6667, 0.4267], ["N", 0.8333, 0.1667, 0.4267], ["Ga", 0.0, 0.5, 0.3842], ["Ga", 0.1667, 0.8333, 0.3842], ["Ga", 0.0, 0.0, 0.3842], ["Ga", 0.1667, 0.3333, 0.3842], ["Ga", 0.3333, 0.6667, 0.3842], ["Ga", 0.3333, 0.1667, 0.3842], ["Ga", 0.5, 0.5, 0.3842], ["Ga", 0.6667, 0.8333, 0.3842], ["Ga", 0.5, 0.0, 0.3842], ["Ga", 0.6667, 0.3333, 0.3842], ["Ga", 0.8333, 0.6667, 0.3842], ["Ga", 0.8333, 0.1667, 0.3842], ["N", 0.1667, 0.6667, 0.3703], ["N", 0.3333, 1.0, 0.3703], ["N", 0.1667, 0.1667, 0.3703], ["N", 0.3333, 0.5, 0.3703], ["N", 0.5, 0.8333, 0.3703], ["N", 0.5, 0.3333, 0.3703], ["N", 0.6667, 0.6667, 0.3703], ["N", 0.8333, 1.0, 0.3703], ["N", 0.6667, 0.1667, 0.3703], ["N", 0.8333, 0.5, 0.3703], ["N", 0.0, 0.8333, 0.3703], ["N", 1.0, 0.3333, 0.3703], ["H", 0.3333, 1.0, 0.3481], ["H", 0.1667, 0.1667, 0.3481], ["H", 0.3333, 0.5, 0.3481], ["H", 0.5, 0.8333, 0.3481], ["H", 0.6667, 0.6667, 0.3481], ["H", 0.6667, 0.1667, 0.3481], ["H", 0.8333, 0.5, 0.3481], ["H", 0.0, 0.8333, 0.3481], ["H", 1.0, 0.3333, 0.3481], ["Ga", 0.9956, 0.4978, 0.9989], ["Ga", 0.1634, 0.8274, 0.9996], ["Ga", 0.0006, 0.0, 0.0017], ["Ga", 0.1659, 0.3345, 0.0019], ["Ga", 0.3387, 0.6654, 0.9994], ["Ga", 0.329, 0.1641, 0.0006], ["Ga", 0.4985, 0.4962, 0.9989], ["Ga", 0.6703, 0.832, 0.0017], ["Ga", 0.5016, 0.996, 0.0007], ["Ga", 0.6629, 0.3297, 0.0002], ["Ga", 0.833, 0.6659, 0.999], ["Ga", 0.8326, 0.1667, 0.0011], ["N", 0.168, 0.661, 0.0129], ["N", 0.332, 0.9965, 0.0125], ["N", 0.1658, 0.1672, 0.0151], ["N", 0.3352, 0.4991, 0.0141], ["N", 0.5019, 0.83, 0.015], ["N", 0.4971, 0.3301, 0.0141], ["N", 0.6657, 0.662, 0.0134], ["N", 0.8342, 0.0015, 0.0147], ["N", 0.6649, 0.1648, 0.0143], ["N", 0.8303, 0.498, 0.0137], ["N", 0.9993, 0.8321, 0.0142], ["N", 0.999, 0.3349, 0.0141], ["Ga", 0.167, 0.6653, 0.0558], ["Ga", 0.3331, 0.9994, 0.0559], ["Ga", 0.1667, 0.1669, 0.057], ["Ga", 0.3343, 0.5005, 0.0564], ["Ga", 0.5, 0.8326, 0.0568], ["Ga", 0.4998, 0.3334, 0.0563], ["Ga", 0.6665, 0.6654, 0.0561], ["Ga", 0.8335, 0.0005, 0.0569], ["Ga", 0.6663, 0.1666, 0.0566], ["Ga", 0.833, 0.5, 0.0561], ["Ga", 0.9997, 0.8328, 0.0564], ["Ga", 0.9999, 0.3342, 0.0565], ["N", 0.0, 0.5, 0.0704], ["N", 0.1667, 0.8333, 0.0704], ["N", 0.0, 0.0, 0.0704], ["N", 0.1667, 0.3333, 0.0704], ["N", 0.3333, 0.6667, 0.0704], ["N", 0.3333, 0.1667, 0.0704], ["N", 0.5, 0.5, 0.0704], ["N", 0.6667, 0.8333, 0.0704], ["N", 0.5, 0.0, 0.0704], ["N", 0.6667, 0.3333, 0.0704], ["N", 0.8333, 0.6667, 0.0704], ["N", 0.8333, 0.1667, 0.0704], ["Ga", 0.0, 0.5, 0.1129], ["Ga", 0.1667, 0.8333, 0.1129], ["Ga", 0.0, 0.0, 0.1129], ["Ga", 0.1667, 0.3333, 0.1129], ["Ga", 0.3333, 0.6667, 0.1129], ["Ga", 0.3333, 0.1667, 0.1129], ["Ga", 0.5, 0.5, 0.1129], ["Ga", 0.6667, 0.8333, 0.1129], ["Ga", 0.5, 0.0, 0.1129], ["Ga", 0.6667, 0.3333, 0.1129], ["Ga", 0.8333, 0.6667, 0.1129], ["Ga", 0.8333, 0.1667, 0.1129], ["N", 0.1667, 0.6667, 0.1269], ["N", 0.3333, 1.0, 0.1269], ["N", 0.1667, 0.1667, 0.1269], ["N", 0.3333, 0.5, 0.1269], ["N", 0.5, 0.8333, 0.1269], ["N", 0.5, 0.3333, 0.1269], ["N", 0.6667, 0.6667, 0.1269], ["N", 0.8333, 1.0, 0.1269], ["N", 0.6667, 0.1667, 0.1269], ["N", 0.8333, 0.5, 0.1269], ["N", 0.0, 0.8333, 0.1269], ["N", 1.0, 0.3333, 0.1269], ["Ga", 0.1667, 0.6667, 0.1694], ["Ga", 0.3333, 1.0, 0.1694], ["Ga", 0.1667, 0.1667, 0.1694], ["Ga", 0.3333, 0.5, 0.1694], ["Ga", 0.5, 0.8333, 0.1694], ["Ga", 0.5, 0.3333, 0.1694], ["Ga", 0.6667, 0.6667, 0.1694], ["Ga", 0.8333, 1.0, 0.1694], ["Ga", 0.6667, 0.1667, 0.1694], ["Ga", 0.8333, 0.5, 0.1694], ["Ga", 0.0, 0.8333, 0.1694], ["Ga", 1.0, 0.3333, 0.1694], ["N", 0.0, 0.5, 0.1833], ["N", 0.1667, 0.8333, 0.1833], ["N", 0.0, 0.0, 0.1833], ["N", 0.1667, 0.3333, 0.1833], ["N", 0.3333, 0.6667, 0.1833], ["N", 0.3333, 0.1667, 0.1833], ["N", 0.5, 0.5, 0.1833], ["N", 0.6667, 0.8333, 0.1833], ["N", 0.5, 0.0, 0.1833], ["N", 0.6667, 0.3333, 0.1833], ["N", 0.8333, 0.6667, 0.1833], ["N", 0.8333, 0.1667, 0.1833], ["Ga", 0.0, 0.5, 0.2259], ["Ga", 0.1667, 0.8333, 0.2259], ["Ga", 0.0, 0.0, 0.2259], ["Ga", 0.1667, 0.3333, 0.2259], ["Ga", 0.3333, 0.6667, 0.2259], ["Ga", 0.3333, 0.1667, 0.2259], ["Ga", 0.5, 0.5, 0.2259], ["Ga", 0.6667, 0.8333, 0.2259], ["Ga", 0.5, 0.0, 0.2259], ["Ga", 0.6667, 0.3333, 0.2259], ["Ga", 0.8333, 0.6667, 0.2259], ["Ga", 0.8333, 0.1667, 0.2259], ["N", 0.1667, 0.6667, 0.2398], ["N", 0.3333, 1.0, 0.2398], ["N", 0.1667, 0.1667, 0.2398], ["N", 0.3333, 0.5, 0.2398], ["N", 0.5, 0.8333, 0.2398], ["N", 0.5, 0.3333, 0.2398], ["N", 0.6667, 0.6667, 0.2398], ["N", 0.8333, 1.0, 0.2398], ["N", 0.6667, 0.1667, 0.2398], ["N", 0.8333, 0.5, 0.2398], ["N", 0.0, 0.8333, 0.2398], ["N", 1.0, 0.3333, 0.2398], ["H", 0.3333, 1.0, 0.262], ["H", 0.1667, 0.1667, 0.262], ["H", 0.3333, 0.5, 0.262], ["H", 0.5, 0.8333, 0.262], ["H", 0.6667, 0.6667, 0.262], ["H", 0.6667, 0.1667, 0.262], ["H", 0.8333, 0.5, 0.262], ["H", 0.0, 0.8333, 0.262], ["H", 1.0, 0.3333, 0.262], ["O", 0.6157, 0.4387, 0.696], ["Ti", 0.1923, 0.5891, 0.6787], ["O", 0.3739, 0.5697, 0.8494], ["O", 0.7268, 0.9776, 0.9192], ["O", 0.5183, 0.112, 0.7475], ["O", 0.3176, 0.1453, 0.7557], ["O", 0.972, 0.3379, 0.9108], ["O", 0.0079, 0.138, 0.7033], ["O", 0.1231, 0.808, 0.805], ["O", 0.69, 0.1691, 0.6984], ["O", 0.1557, 0.3133, 0.8035], ["O", 0.5336, 0.0714, 0.8667], ["O", 0.7538, 0.3684, 0.8657], ["Ti", 0.355, 0.9635, 0.8909], ["O", 0.9355, 0.896, 0.8469], ["Ti", 0.1746, 0.2057, 0.9411], ["O", 0.5006, 0.1395, 0.8069], ["O", 0.503, 0.0391, 0.6488], ["Ti", 0.8565, 0.5523, 0.8618], ["O", 0.1612, 0.6987, 0.7027], ["O", 0.8568, 0.8287, 0.9069], ["Ti", 0.4953, 0.3182, 0.9398], ["O", 0.6996, 0.8402, 0.9617], ["O", 0.5194, 0.9613, 0.9623], ["Ti", 0.1002, 0.8978, 0.8358], ["Ti", 0.5834, 0.2625, 0.8829], ["Ti", 0.6521, 0.7954, 0.7265], ["O", 0.2575, 0.5831, 0.9043], ["O", 0.8471, 0.878, 0.731], ["O", 0.39, 0.6692, 0.96], ["O", 0.1642, 0.5373, 0.8019], ["Ti", 0.8336, 0.308, 0.9364], ["Ti", 0.9938, 0.2226, 0.8861], ["O", 0.3268, 0.8502, 0.7501], ["Al", 0.9683, 0.8696, 0.7548], ["O", 0.9525, 0.489, 0.9584], ["O", 0.3974, 0.2929, 0.7992], ["Ti", 0.3496, 0.4912, 0.7255], ["O", 0.3615, 0.5971, 0.6939], ["Ti", 0.7572, 0.6136, 0.6892], ["O", 0.55, 0.854, 0.7036], ["Ti", 0.1988, 0.4498, 0.836], ["O", 0.7176, 0.9991, 0.7418], ["Ti", 0.5462, 0.8472, 0.9408], ["O", 0.8383, 0.1913, 0.9613], ["O", 0.1117, 0.8578, 0.7418], ["Ti", 0.4371, 0.7086, 0.8767], ["Ti", 0.7844, 0.8026, 0.8695], ["O", 0.1324, 0.7796, 0.9614], ["Ti", 0.124, 0.4065, 0.7699], ["O", 0.5104, 0.659, 0.9122], ["Ti", 0.3788, 0.1599, 0.8296], ["O", 0.2213, 0.0459, 0.6972], ["O", 0.3192, 0.7746, 0.8642], ["Ti", 0.9848, 0.6614, 0.9405], ["O", 0.9564, 0.5842, 0.9013], ["O", 0.4046, 0.9839, 0.7013], ["O", 0.5985, 0.3986, 0.909], ["O", 0.6282, 0.8336, 0.8664], ["Al", 0.5078, 0.735, 0.6718], ["O", 0.4842, 0.4695, 0.9587], ["O", 0.8312, 0.1144, 0.8674], ["O", 0.1829, 0.073, 0.8141], ["Ti", 0.9189, 0.0922, 0.7387], ["Ti", 0.3619, 0.5267, 0.931], ["O", 0.0511, 0.7189, 0.8546], ["Ti", 0.2142, 0.2006, 0.7836], ["O", 0.0096, 0.5805, 0.7679], ["O", 0.171, 0.3428, 0.9615], ["O", 0.6385, 0.8413, 0.6481], ["O", 0.6673, 0.4013, 0.768], ["O", 0.3091, 0.3407, 0.9175], ["Ti", 0.0617, 0.6247, 0.8164], ["O", 0.6381, 0.3111, 0.9601], ["O", 0.2008, 0.8559, 0.6489], ["Ti", 0.3235, 0.0037, 0.6677], ["O", 0.2424, 0.345, 0.7534], ["Ti", 0.5096, 0.2359, 0.7741], ["O", 0.4916, 0.4995, 0.6487], ["O", 0.8532, 0.6168, 0.7226], ["O", 0.2274, 0.5575, 0.7443], ["O", 0.0504, 0.4948, 0.6473], ["Ti", 0.1387, 0.1434, 0.6774], ["Al", 0.6653, 0.1846, 0.6617], ["O", 0.858, 0.7236, 0.7761], ["O", 0.0848, 0.4188, 0.6951], ["O", 0.311, 0.177, 0.9604], ["O", 0.6548, 0.7057, 0.6925], ["Ti", 0.5836, 0.0305, 0.7213], ["O", 0.136, 0.3032, 0.8613], ["Ti", 0.8594, 0.9425, 0.9347], ["O", 0.3382, 0.1771, 0.6505], ["Ti", 0.1659, 0.6989, 0.7422], ["O", 0.8319, 0.2123, 0.6488], ["O", 0.7416, 0.6258, 0.8636], ["O", 0.0318, 0.0513, 0.7644], ["Ti", 0.1528, 0.6557, 0.8853], ["O", 0.0376, 0.0146, 0.6515], ["O", 0.3343, 0.3414, 0.6969], ["O", 0.962, 0.2602, 0.7561], ["Ti", 0.4707, 0.3602, 0.671], ["O", 0.0107, 0.0235, 0.9619], ["O", 0.2662, 0.9975, 0.8573], ["Ti", 0.2971, 0.9964, 0.7334], ["O", 0.878, 0.5332, 0.8208], ["O", 0.8496, 0.6735, 0.9589], ["Al", 0.0019, 0.327, 0.6637], ["O", 0.4795, 0.8854, 0.9055], ["O", 0.6929, 0.1939, 0.9095], ["Ti", 0.834, 0.5653, 0.761], ["O", 0.5151, 0.6217, 0.7416], ["O", 0.0885, 0.5198, 0.8522], ["O", 0.1951, 0.8175, 0.9065], ["O", 0.4668, 0.2828, 0.8574], ["O", 0.4186, 0.128, 0.9106], ["O", 0.3468, 0.6912, 0.6496], ["O", 0.634, 0.3171, 0.6495], ["Ti", 0.6619, 0.0376, 0.8857], ["O", 0.1265, 0.2849, 0.6495], ["O", 0.0219, 0.1135, 0.9131], ["O", 0.8289, 0.6466, 0.6532]]}, "definitions": "The barrier for holes is the channel's valence edge less the insulator's, and that for electrons is the insulator's conduction edge less the channel's. By our own rule, the glass's valence edge passes over one filled level for every 20 anions, which in oxides usually puts it 0.2 to 0.7 eV under the highest, and with nitrogen can put it further. Its conduction edge passes over up to as many empty levels that are spread over fewer than ten atoms.", "run_times": ["r²SCAN and HSE06 on the channel's crystal (4 atoms): 11 s on 16 vCPUs (Intel Xeon).", "melt, quench and vibrations of the glass with PET-MAD, 6 runs (106 atoms): 2,330 to 3,290 s each on 4 vCPUs (AMD EPYC).", "r²SCAN relaxation of the glass in the DFT code, 6 runs (106 atoms): 191 to 702 s each on 16 vCPUs (AMD EPYC, Intel Xeon).", "levels of the glass in the DFT code, once with HSE06 and twice with dielectric-dependent PBE0, 6 runs (106 atoms): 245 to 395 s each on 16 vCPUs (AMD EPYC).", "melt and quench of the insulator on the channel with PET-MAD, 10 runs (289 atoms): 728 to 3,036 s each on 16 vCPUs (AMD EPYC, Intel Xeon).", "r²SCAN relaxation of the stack in the DFT code, 10 runs (379 atoms): 353 to 737 s each on 16 vCPUs (AMD EPYC, Intel Xeon)."]}